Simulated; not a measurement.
{"material": "amorphous Ta₆₇Bi₂₁Al₆W₆ oxide", "nominal_atomic_percent": {"Al": 1.84, "Bi": 6.44, "O": 69.33, "Ta": 20.55, "W": 1.84}, "how_its_cells_were_made": "The learned potential PET-MAD-S 1.6 cooled 6 melts of about 98 atoms (starting temperature 3900 to 4300 K) at 87 to 94 K/ps, with its pressure corrected to DFT's, to 45% of their starting temperature, and then to 300 K in a few ps. VASP, in r²SCAN+rVV10 without spin, then relaxed each glass's atoms and volume at 0 K. Springs kept the hot anions from pairing. So fast a quench leaves more disorder than a real glass has, and the composition may really crystallise or unmix.", "cell": "Number 2 of 6. One cell's values scatter about the glass's.", "atoms_in_the_cell": {"Al": 2, "Bi": 6, "O": 68, "Ta": 20, "W": 2}, "structure": {"method": "A learned potential's quench, last relaxed in r²SCAN+rVV10 by our DFT code.", "cubic_cell_side_angstrom": 11.442, "positions_angstrom": {"Al": [[5.51, 5.51, 3.94], [3.08, 10.73, 3.55]], "Bi": [[9.36, 10.89, 7.82], [2.44, 5.29, 2.88], [10.07, 11.24, 1.06], [7.89, 7.51, 0.65], [6.91, 0.82, 10.1], [2.14, 1.91, 7.93]], "O": [[5.47, 5.61, 2.21], [6.97, 4.57, 4.24], [0.91, 5.0, 4.3], [5.84, 6.96, 4.79], [11.42, 2.39, 5.1], [9.71, 4.31, 4.46], [9.68, 6.5, 2.2], [11.14, 1.1, 2.33], [7.99, 2.27, 5.62], [1.61, 0.37, 4.11], [1.77, 7.72, 10.88], [4.06, 4.59, 4.31], [5.55, 2.4, 3.26], [4.14, 3.53, 0.88], [2.67, 7.09, 4.01], [2.4, 6.11, 8.95], [10.45, 10.18, 9.58], [11.18, 7.95, 4.1], [3.3, 0.11, 7.57], [7.4, 5.54, 0.23], [2.74, 2.41, 5.98], [4.4, 8.2, 9.66], [5.15, 1.01, 0.39], [3.1, 3.26, 9.76], [5.89, 11.29, 2.44], [5.36, 2.94, 6.02], [3.14, 9.7, 5.12], [1.73, 9.68, 9.21], [8.24, 2.35, 2.78], [10.0, 9.66, 2.55], [2.48, 2.83, 3.32], [7.37, 4.16, 7.58], [0.39, 0.63, 7.12], [4.17, 0.51, 4.61], [5.39, 10.55, 10.13], [4.81, 5.49, 10.61], [10.75, 6.0, 6.62], [11.41, 7.42, 8.94], [0.29, 9.89, 5.46], [5.67, 2.17, 8.93], [3.96, 9.51, 2.34], [9.82, 11.34, 4.81], [6.01, 0.54, 6.72], [4.69, 9.68, 7.82], [6.24, 9.12, 0.75], [8.16, 1.41, 8.21], [2.95, 0.33, 2.0], [3.34, 9.84, 11.39], [1.22, 4.48, 7.12], [7.27, 7.79, 10.1], [8.28, 8.44, 4.08], [6.69, 2.99, 0.58], [8.03, 0.5, 1.01], [9.14, 5.84, 8.94], [1.68, 9.44, 3.01], [9.96, 3.73, 7.08], [1.68, 2.25, 0.6], [6.02, 9.61, 5.45], [6.69, 8.04, 7.47], [9.02, 9.16, 6.34], [0.75, 9.65, 0.56], [3.57, 7.16, 0.9], [8.21, 6.4, 6.15], [1.1, 7.13, 1.82], [10.25, 8.11, 0.1], [3.06, 0.62, 10.06], [1.66, 7.59, 6.53], [7.6, 10.32, 8.9]], "Ta": [[3.39, 2.23, 11.17], [7.14, 8.0, 5.57], [4.74, 10.78, 6.16], [9.89, 9.39, 4.64], [6.29, 8.89, 9.04], [4.1, 2.59, 4.69], [6.55, 1.54, 1.9], [2.38, 8.69, 1.26], [5.78, 4.69, 0.62], [3.45, 10.37, 9.28], [10.82, 7.83, 2.02], [1.7, 8.46, 4.77], [0.18, 8.84, 10.23], [3.46, 6.8, 10.4], [1.57, 1.52, 2.36], [6.68, 2.33, 7.36], [5.01, 10.4, 0.96], [0.95, 6.37, 7.71], [11.41, 4.22, 5.69], [0.14, 0.49, 5.31]], "W": [[8.9, 5.21, 7.38], [8.23, 3.35, 4.26]]}}, "density": {"method": "The volume that VASP's r²SCAN+rVV10 gave after the learned potential's quench.", "known_error": "It was 4% from the measured density (root mean square) in 45 oxide glasses and dense films.", "g_per_cm3": 7.07}, "thermal_conductivity": {"method": "Calculated by the harmonic theory of Allen and Feldman, in r²SCAN+rVV10 without spin, by our plane-wave PAW DFT code. That relaxed the cell's atoms again at its volume, to 0.003 eV/Å, and found its force constants by perturbation theory, at 500 eV and Γ. They were interpolated to 4×4×4 wavevectors, with the long-ranged forces of the Born charges. A mode's diffusivity sums its couplings to the others by the heat flux, and we gave that sum's delta function a Gaussian's standard deviation of 1.1 meV, which is four spacings of the lower half of the modes. The modes have Bose–Einstein statistics, and the structure is frozen at every temperature. Anharmonicity, the long free paths of sound waves, any electrons' heat and a film's interfaces are left out.", "known_error": "It usually reads low, and it failed its check on films. For about 55 bulk oxide glasses at room temperature, it gave a median 0.8 of the measured value, and 0.65 to 1.1 for eight in ten. About a quarter of those were measured as diffusivities, which we multiplied by our own heat capacities. For 19 oxide and nitride films the median was 0.8 too, but that range was 0.5 to 1.6, and it predicted the changes between one laboratory's films no better than assuming none. In–Zn and In–Ga–Zn oxides read 0.45 to 0.75, and no oxide of Hf or Zr could be checked. Other temperatures are nearly unchecked, and the cold values can be much lower still, as Si₃N₄'s was at 100 K.", "at_300_k_w_per_m_k": 0.534, "along_x_y_and_z_at_300_k_w_per_m_k": [0.53, 0.534, 0.538], "by_temperature_w_per_m_k": {"100 K": 0.277, "150 K": 0.371, "200 K": 0.441, "250 K": 0.494, "300 K": 0.534, "400 K": 0.587, "500 K": 0.618, "600 K": 0.638}}, "dielectric_response": {"method": "Perturbation theory in r²SCAN+rVV10 by our DFT code, on a shifted 2×2×2 mesh, with the ions' part from the harmonic modes at Γ. One soft mode can dominate that part in a cell.", "known_error": "These weren't themselves checked against measurements. In 356 oxide cells both constants were a median 2% above those of a method in VASP, whose static constant erred by about 25% against measured oxides. That one was 1.6 to 1.8 times too high for five of nine films with much La or Zr, and only 0.4 to 0.6 of the four highest measured constants, those of Nb₂O₅, SrTa₂O₆, LaLuO₃ and a bismuth borate.", "electronic_dielectric_constant": 4.07, "static_dielectric_constant": 18.2, "mean_born_charges_e": {"Al": 3.34, "Bi": 4.33, "O": -2.38, "Ta": 5.98, "W": 4.79}}, "run_times": ["r²SCAN+rVV10 relaxation, perturbation theory with a field and Allen–Feldman sums in our DFT code (98 atoms): 760 s on 16 vCPUs (AMD EPYC)."]}